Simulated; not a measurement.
{"formula": "Hf3Ni3Bi4", "space_group": "I-43d", "property": "orbital make-up of the electronic states", "method": {"name": "r²SCAN, with Löwdin's projections of the states", "program": "our DFT code", "known_error": "In our tests on 61 crystals, our DFT code and VASP agreed within 0.05 eV on a centre and 1 point on a share nine times in ten, but another choice of orbitals often changes a share by 10 to 60% of itself, and typically moves a centre by 0.1 eV, or by 0.3 for an early metal's d and 0.7 for a metal's p."}, "notes": ["Our DFT code projects the states on free atoms' orbitals, made orthogonal by Löwdin's method, and our own script averages over energy, so counts and shares are approximate.", "A shell's centre is the mean energy of the middle 80% of its filled states, over all its element's atoms, and its marks are the means around their 10% and 90% points. Its count includes its share of the bonds, so a formally empty shell has one too.", "Energies are from the valence-band top, and states are counted down to −12 eV, or −17 for Hf 5d, Bi 6s and Bi 6p. A shell may have gaps between its marks, so its centre is a mean and needn't be a level. Weight in a distant band can pull a mark far out, and the centre too.", "The shares of the highest filled and the lowest empty state are means over any states that are degenerate with them. Those within 0.3 eV can differ, since a flatter band nearby can outweigh that state.", "The rest of the states lies in shells that aren't named, such as most elements' outer s, or in no orbital, as between the atoms. Most metals' empty p shells aren't projected on, so their neighbours' counts and shares take in part of that weight.", "These states are calculated without spin–orbit coupling, which would split Bi 6p and Hf 5d.", "The remaining notes are on the crystal's structure and ground state.", "With spin–orbit coupling a gap in r²SCAN is usually too narrow, so it needn't be nearer the real one than the gap without."], "caution": "The crystal's structure or ground state is in some doubt; see the notes after the results.", "structure": {"cell": {"a": 9.269}, "sites": [["Hf", "12a", 0.375, 0, 0.25], ["Ni", "12b", 0.875, 0, 0.25], ["Bi", "16c", 0.0843, 0.0843, 0.0843]], "relaxed_in": "r²SCAN", "starting_structure": "a calculated one from the Open Quantum Materials Database"}, "values": {"filled_shells": {"Hf 5d": {"electrons_per_atom": 3.0, "centre_eV": -2.3, "lower_mark_eV": -7.1, "upper_mark_eV": -0.4}, "Ni 3d": {"electrons_per_atom": 8.9, "centre_eV": -1.99, "lower_mark_eV": -3.2, "upper_mark_eV": -0.9}, "Bi 6s": {"electrons_per_atom": 1.7, "centre_eV": -11.38, "lower_mark_eV": -12.6, "upper_mark_eV": -6.6}, "Bi 6p": {"electrons_per_atom": 3.6, "centre_eV": -3.38, "lower_mark_eV": -5.9, "upper_mark_eV": -0.6}}, "shares_within_0.3_eV_of_the_valence_band_top_percent": {"Bi 6p": 37, "Hf 5d": 32, "Ni 3d": 23, "Bi 6s": 1, "the rest": 7}, "shares_within_0.3_eV_of_the_conduction_band_bottom_percent": {"Hf 5d": 53, "Ni 3d": 20, "Bi 6p": 8, "Bi 6s": 3, "the rest": 15}, "shares_of_the_highest_filled_state_percent": {"Bi 6p": 42, "Hf 5d": 34, "Ni 3d": 13, "Bi 6s": 2, "the rest": 10}, "shares_of_the_lowest_empty_state_percent": {"Hf 5d": 57, "Ni 3d": 28, "Bi 6p": 8, "the rest": 7}}, "ground_state": {"method": "r²SCAN", "program": "our DFT code", "energy_above_hull_meV_per_atom": 110, "magnetic_order": "none"}, "notes_on_the_results": {"notes": ["The remaining notes are on the crystal's structure and ground state.", "The ground state's band edges weren't searched for again with spin–orbit coupling, so its gap with that may be too wide.", "Spin–orbit coupling narrows the gap in r²SCAN little, if at all. In our tests on such compounds of Pb, Bi or Po, that gap was typically 20 to 30% narrower than HSE06's, which may itself be too wide."]}, "run_times": {"this_property": ["Our DFT code, r²SCAN single point with density of states (20 atoms, 5×5×5 k-mesh, 9×9×9 k-mesh for the density of states): 2.3 min on 16 vCPUs (Intel Xeon)."]}}